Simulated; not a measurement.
{"material": "amorphous SiO₂/largely crystalline HfO₂ with an oxide layer of 75% U and 25% Al", "family": "dipole layers between amorphous silica and largely crystalline hafnia", "design": {"dopant": "U", "codopant": "Al", "share": 25}, "added_cations_1e14_per_cm2": {"Al": 1.81, "U": 5.44}, "method": "Learned potentials made this structure. NEP89 quenched the two films, and PET-MAD relaxed them, and then, with every mass set to 25 u, melted the middle of the stack at 5000 K, held it at 3200 K for 4.5 ps, cooled it to 1400 K in 9 ps and then to 100 K, and relaxed it. r²SCAN at 500 eV (PAW, Γ point, dipole correction) then relaxed it for up to 12 steps, towards 0.12 eV/Å. Atoms tagged 0 stayed where the potentials put them, and those tagged 2 moved as one body. The undoped stacks' and crystalline oxides' values were calculated beforehand in the DFT code, with the same PAW files. A threshold shift is the vacuum step of a blank, which is the same stack with a layer of HfO₂, less this stack's.", "check_against_measurements": "This method missed its check: for six elements, differences between mean shifts were 0.32 V off, where 0.25 was allowed and predicting no change gives 0.44. That supports a large change's direction, and not its size. The other quantities are unchecked. Measured with Al alone, in other stacks: +40 mV for each 10¹⁴/cm² (Suarez-Segovia et al., IEEE Electron Device Letters), and +0.12 V for 0.56 nm of its oxide (Zheng et al., IEEE Transactions on Electron Devices, 2022). No measured shift was compared for U.", "limits": "There is no silicon channel, gate metal or fixed charge, and the layer was put at the interface by hand. The potentials have no explicit long-range electrostatics. PET-MAD's energies favour large dipoles more than r²SCAN's do, so it probably exaggerates differences between layers. The slab's free faces can set its gap. The melt's height is fixed by an assumed volume for each oxide, which the added thickness mostly repeats.", "note": "This is one small glass. Its step scatters from glass to glass by 0.6 to 1.2 V, depending on the layer, so only the mean of many is a prediction. A state's shares are as the DFT code divides it among the atoms, and another division would give other shares.", "zero_of_the_shifts": "The blank only adds HfO₂ to HfO₂, which should shift nothing, yet its vacuum step lies 0.26 ± 0.05 V from that of the stack with no layer, for an unknown cause. So the zero of these shifts is unsure by about that much, and those from the blank were mostly more negative than the measured ones. This layer's mean shift is negative from the blank and positive from the stack with no layer, so the calculation doesn't show which way it moves a threshold.", "threshold_shift_of_all_cells_V": {"mean": -0.113, "standard_error": 0.063, "cells": 118, "mean_from_the_stack_with_no_layer": 0.161}, "r2SCAN": {"vacuum_step_hafnia_less_silica_eV": -1.75, "slab_gap_eV": 1.836, "highest_filled_state_shares": {"Si": 0.02, "O": 0.8, "Hf": 0.0, "U": 0.18, "Al": 0.0}, "lowest_empty_state_shares": {"Si": 0.0, "O": 0.09, "Hf": 0.0, "U": 0.91, "Al": 0.0}, "threshold_shift_V": -0.102, "largest_force_left_eV_per_angstrom": 0.093, "dopants": {"Al": {"effective_coordination_number": 4.65, "oxygen_bond_angstrom": 1.833, "share_of_its_oxygens_on_Si": 0.0, "share_of_its_oxygens_on_Hf": 1.0}, "U": {"effective_coordination_number": 3.53, "oxygen_bond_angstrom": 1.941, "share_of_its_oxygens_on_Si": 0.13, "share_of_its_oxygens_on_Hf": 0.52}}, "Si_O_Si_bridges": 46, "oxygens_on_one_Si": 4, "O_O_bonds": 0}, "structure_from_the_learned_potentials": {"cell_angstrom": [10.5, 10.5, 30.0], "elements": "Si Si Si O O O O O Si O O O O O O O O O Si O Si O O O Si O O O O O Si O Si O O Si Si O Si Si Si O O O Si O O O Si O O Si O Si Si O O O O O O O O Si O O O Si Si O Si Si Hf O O Hf Hf O Hf O O O O O O Hf O Hf O Hf Hf O O Hf Hf O O O O Hf O O Hf O O O O Hf Hf Hf O Hf O O O O O Hf O O O O O Hf O Hf Hf O Hf O O O Hf O Hf O O O O O Hf O O O O O O O O O U O O O O U O O O O O O O O U O U Al U Al U O O", "tags": "10100011001001011011010010101011010110001111011001101101000110010101100012212221222112122222121212221112112111221111212111212122111122222121112111111111111111111111111111111", "positions_angstrom": [[4.663, 8.977, 11.075], [5.356, 6.507, 5.862], [5.584, 1.502, 9.181], [4.18, 5.397, 5.701], [1.628, 4.806, 5.63], [1.114, 8.47, 7.796], [4.631, 2.043, 10.397], [5.805, 3.723, 11.975], [8.049, 5.33, 6.074], [6.78, 2.412, 8.527], [2.639, 1.413, 12.288], [6.089, 2.103, 6.01], [2.906, 4.525, 7.926], [2.978, 4.062, 11.916], [0.042, 10.028, 5.998], [8.454, 3.392, 11.501], [3.676, 8.113, 11.986], [6.75, 5.894, 5.269], [3.119, 5.552, 9.163], [8.533, 9.808, 11.349], [1.043, 8.726, 6.204], [5.304, 8.101, 9.846], [2.514, 9.02, 5.645], [9.442, 9.755, 8.33], [0.606, 1.84, 9.456], [4.476, 9.098, 7.548], [3.732, 10.175, 10.521], [7.927, 3.803, 6.583], [0.271, 10.25, 12.818], [8.487, 1.21, 6.779], [9.654, 4.107, 10.714], [2.17, 1.647, 9.714], [0.017, 8.71, 8.954], [0.197, 4.65, 11.863], [3.513, 2.834, 5.989], [3.259, 1.209, 10.828], [7.172, 2.922, 12.351], [0.571, 7.324, 5.544], [4.574, 1.642, 6.362], [4.758, 7.742, 8.382], [4.512, 4.622, 11.626], [10.199, 1.113, 10.579], [6.482, 0.265, 9.771], [5.952, 9.468, 11.932], [0.358, 5.767, 5.983], [0.101, 3.348, 9.647], [0.529, 9.216, 10.396], [5.62, 6.753, 7.445], [9.351, 6.058, 8.509], [1.87, 5.65, 10.185], [8.885, 5.122, 9.725], [4.083, 9.208, 5.968], [4.434, 5.12, 10.067], [1.733, 5.143, 11.732], [9.804, 0.37, 7.202], [9.682, 7.401, 9.288], [4.896, 7.964, 5.243], [0.142, 5.61, 7.604], [4.504, 1.344, 7.966], [7.014, 1.343, 12.124], [2.509, 3.006, 15.05], [0.369, 1.413, 7.906], [4.37, 0.25, 5.544], [3.514, 6.964, 13.092], [9.456, 5.36, 5.248], [6.264, 8.876, 21.129], [3.315, 7.041, 8.549], [10.128, 10.194, 11.361], [7.056, 10.466, 11.281], [8.207, 6.273, 7.395], [3.06, 4.377, 6.302], [7.349, 2.369, 6.991], [8.066, 9.823, 20.735], [9.93, 5.055, 24.701], [6.434, 7.862, 24.756], [6.515, 1.945, 19.391], [1.184, 9.013, 24.325], [9.932, 10.305, 24.702], [8.181, 3.763, 24.33], [3.461, 9.141, 16.989], [1.182, 7.544, 22.934], [1.181, 5.019, 22.743], [2.931, 5.056, 24.696], [2.793, 3.598, 20.552], [5.052, 1.697, 15.013], [2.932, 1.18, 23.226], [9.902, 0.957, 21.066], [8.184, 9.012, 24.329], [6.429, 2.613, 24.757], [6.431, 1.176, 23.231], [1.182, 3.764, 24.324], [8.18, 2.292, 22.943], [4.696, 0.45, 19.231], [2.933, 6.43, 23.226], [8.196, 4.722, 20.629], [4.69, 10.269, 22.744], [9.873, 6.168, 21.068], [2.933, 7.866, 24.752], [4.688, 5.02, 22.745], [4.682, 3.763, 24.327], [9.173, 8.21, 17.227], [9.886, 8.826, 20.943], [4.837, 4.644, 20.568], [8.183, 7.542, 22.94], [0.582, 6.11, 16.321], [0.562, 3.936, 18.744], [8.181, 5.016, 22.746], [4.448, 7.38, 16.375], [9.774, 7.482, 19.346], [1.116, 4.863, 20.579], [4.685, 7.544, 22.938], [9.93, 1.177, 23.229], [2.858, 10.494, 14.578], [7.827, 8.176, 19.453], [4.663, 7.988, 19.465], [6.516, 3.579, 20.976], [8.181, 10.267, 22.747], [7.131, 5.264, 17.471], [6.432, 5.054, 24.703], [2.55, 8.785, 20.428], [8.72, 4.257, 16.272], [6.404, 1.259, 17.404], [1.18, 10.269, 22.742], [9.902, 2.243, 19.362], [9.935, 7.865, 24.752], [4.43, 9.673, 20.727], [4.686, 9.013, 24.327], [1.18, 2.292, 22.935], [3.119, 1.98, 19.325], [9.734, 1.754, 17.248], [6.628, 0.9, 21.072], [8.425, 0.449, 19.033], [6.434, 6.427, 23.23], [4.683, 2.294, 22.937], [9.931, 6.428, 23.228], [6.433, 10.303, 24.705], [2.934, 10.306, 24.695], [3.108, 6.097, 20.915], [2.93, 2.616, 24.75], [1.175, 6.463, 19.226], [0.996, 10.133, 20.557], [2.888, 3.79, 17.815], [9.932, 2.615, 24.754], [6.499, 6.156, 21.169], [4.641, 5.823, 12.731], [2.037, 6.288, 12.844], [0.348, 9.242, 18.747], [8.578, 5.79, 18.864], [8.238, 0.668, 15.417], [8.069, 3.219, 19.002], [4.368, 3.361, 15.552], [10.446, 2.155, 14.311], [3.522, 1.526, 17.224], [7.455, 3.188, 13.926], [5.87, 9.093, 16.332], [1.454, 1.026, 14.127], [6.288, 6.6, 16.43], [3.814, 5.213, 15.818], [2.927, 0.793, 21.068], [6.192, 3.721, 16.485], [4.87, 3.058, 19.218], [3.729, 7.533, 14.566], [3.19, 6.621, 17.818], [1.203, 1.216, 19.168], [9.585, 10.071, 17.168], [9.911, 3.617, 20.906], [8.358, 2.504, 15.689], [2.94, 7.265, 19.508], [1.716, 5.051, 17.171], [6.275, 7.434, 19.957], [4.795, 0.081, 16.825], [0.425, 10.234, 15.835], [5.802, 5.599, 18.967]]}, "structure_after_r2SCAN": {"cell_angstrom": [10.5, 10.5, 30.0], "elements": "Si Si Si O O O O O Si O O O O O O O O O Si O Si O O O Si O O O O O Si O Si O O Si Si O Si Si Si O O O Si O O O Si O O Si O Si Si O O O O O O O O Si O O O Si Si O Si Si Hf O O Hf Hf O Hf O O O O O O Hf O Hf O Hf Hf O O Hf Hf O O O O Hf O O Hf O O O O Hf Hf Hf O Hf O O O O O Hf O O O O O Hf O Hf Hf O Hf O O O Hf O Hf O O O O O Hf O O O O O O O O O U O O O O U O O O O O O O O U O U Al U Al U O O", "tags": "10100011001001011011010010101011010110001111011001101101000110010101100012212221222112122222121212221112112111221111212111212122111122222121112111111111111111111111111111111", "positions_angstrom": [[4.682, 8.976, 11.052], [5.356, 6.507, 5.862], [5.599, 1.478, 9.161], [4.18, 5.397, 5.701], [1.628, 4.806, 5.63], [1.114, 8.47, 7.796], [4.674, 2.021, 10.405], [5.88, 3.694, 12.003], [8.049, 5.33, 6.074], [6.78, 2.412, 8.527], [2.722, 1.341, 12.315], [6.089, 2.103, 6.01], [2.906, 4.525, 7.926], [3.099, 4.028, 11.914], [0.042, 10.028, 5.998], [8.544, 3.402, 11.522], [3.669, 8.172, 11.99], [6.75, 5.894, 5.269], [3.168, 5.539, 9.147], [8.566, 9.766, 11.309], [1.043, 8.726, 6.204], [5.314, 8.073, 9.848], [2.514, 9.02, 5.645], [9.442, 9.755, 8.33], [0.626, 1.845, 9.446], [4.476, 9.098, 7.548], [3.76, 10.165, 10.47], [7.927, 3.803, 6.583], [0.334, 10.246, 12.761], [8.487, 1.21, 6.779], [9.733, 4.126, 10.727], [2.182, 1.643, 9.749], [0.017, 8.71, 8.954], [0.296, 4.626, 11.882], [3.513, 2.834, 5.989], [3.3, 1.187, 10.814], [7.258, 2.879, 12.316], [0.571, 7.324, 5.544], [4.574, 1.642, 6.362], [4.758, 7.742, 8.382], [4.616, 4.597, 11.541], [10.198, 1.115, 10.556], [6.492, 0.211, 9.7], [5.978, 9.471, 11.901], [0.358, 5.767, 5.983], [0.161, 3.361, 9.651], [0.567, 9.219, 10.376], [5.62, 6.753, 7.445], [9.351, 6.058, 8.509], [1.961, 5.634, 10.219], [8.933, 5.123, 9.746], [4.083, 9.208, 5.968], [4.512, 5.042, 9.976], [1.837, 5.102, 11.75], [9.804, 0.37, 7.202], [9.676, 7.406, 9.287], [4.896, 7.964, 5.243], [0.142, 5.61, 7.604], [4.504, 1.344, 7.966], [7.083, 1.326, 11.991], [2.636, 2.872, 15.129], [0.369, 1.413, 7.906], [4.37, 0.25, 5.544], [3.641, 6.942, 13.014], [9.456, 5.36, 5.248], [6.647, 8.306, 20.879], [3.315, 7.041, 8.549], [10.148, 10.187, 11.313], [7.091, 10.427, 11.202], [8.207, 6.273, 7.395], [3.06, 4.377, 6.302], [7.349, 2.369, 6.991], [8.441, 9.261, 20.486], [10.322, 4.49, 24.438], [6.825, 7.297, 24.493], [6.906, 1.455, 19.182], [1.576, 8.448, 24.062], [10.324, 9.74, 24.439], [8.573, 3.197, 24.067], [3.861, 8.89, 16.862], [1.574, 6.978, 22.672], [1.572, 4.454, 22.48], [3.323, 4.49, 24.434], [3.165, 3.081, 20.346], [5.323, 1.428, 14.769], [3.324, 0.614, 22.964], [10.283, 0.403, 20.792], [8.576, 8.447, 24.067], [6.821, 2.047, 24.494], [6.823, 0.611, 22.969], [1.573, 3.198, 24.062], [8.571, 1.726, 22.68], [5.111, -0.017, 18.874], [3.325, 5.864, 22.964], [8.601, 4.17, 20.378], [5.082, 9.703, 22.481], [10.254, 5.621, 20.805], [3.325, 7.3, 24.489], [5.079, 4.454, 22.482], [5.074, 3.198, 24.064], [9.465, 7.666, 16.861], [10.284, 8.267, 20.684], [5.219, 4.131, 20.329], [8.574, 6.977, 22.678], [0.801, 5.544, 16.114], [1.046, 3.331, 18.473], [8.573, 4.451, 22.484], [4.807, 7.109, 16.216], [10.153, 6.922, 19.106], [1.506, 4.315, 20.323], [5.076, 6.978, 22.676], [10.322, 0.612, 22.966], [3.037, 10.385, 14.542], [8.21, 7.641, 19.176], [5.066, 7.513, 19.158], [6.922, 3.039, 20.718], [8.573, 9.702, 22.484], [7.435, 4.908, 17.218], [6.823, 4.488, 24.441], [2.951, 8.296, 20.131], [8.96, 3.746, 16.164], [6.871, 0.945, 17.103], [1.572, 9.703, 22.48], [10.308, 1.697, 19.106], [10.327, 7.299, 24.49], [4.873, 9.205, 20.416], [5.077, 8.448, 24.064], [1.572, 1.727, 22.673], [3.476, 1.519, 19.095], [10.002, 1.125, 16.999], [6.926, 0.308, 20.816], [8.719, -0.082, 18.814], [6.825, 5.861, 22.968], [5.074, 1.728, 22.674], [10.323, 5.863, 22.966], [6.824, 9.738, 24.443], [3.325, 9.74, 24.432], [3.522, 5.587, 20.625], [3.322, 2.05, 24.488], [1.554, 5.911, 18.97], [1.375, 9.588, 20.274], [3.458, 3.642, 17.61], [10.324, 2.049, 24.491], [6.898, 5.608, 20.905], [4.781, 5.888, 12.514], [2.17, 6.234, 12.869], [0.579, 8.752, 18.447], [8.937, 5.265, 18.623], [8.421, 0.275, 15.046], [8.5, 2.673, 18.799], [4.653, 3.112, 15.273], [10.536, 1.97, 14.301], [3.904, 1.29, 16.979], [7.526, 2.991, 13.909], [6.224, 8.808, 16.099], [1.569, 0.842, 14.113], [6.641, 6.285, 16.215], [4.179, 4.963, 15.46], [3.36, 0.279, 20.787], [6.369, 3.397, 16.362], [5.242, 2.549, 19.038], [3.983, 7.428, 14.492], [3.452, 6.319, 17.506], [1.603, 0.664, 18.91], [9.753, 9.512, 16.884], [10.339, 3.073, 20.643], [8.519, 2.039, 15.539], [3.343, 6.777, 19.247], [2.078, 4.615, 16.905], [6.646, 6.892, 19.695], [5.152, -0.185, 16.53], [0.613, 9.736, 15.564], [6.13, 5.151, 18.722]]}, "run_times": ["melt and quench of 2 cells with the learned potential PET-MAD, 64 runs (173 atoms): 2,999 to 6,741 s each on 4 vCPUs (AMD EPYC, Intel Xeon).", "r²SCAN relaxation, 126 runs (173 atoms): 633 to 6,068 s each on 16 vCPUs (AMD EPYC, Intel Xeon).", "HSE06 single point, 4 runs (173 atoms): 687 to 966 s each on 16 vCPUs (AMD EPYC, Intel Xeon)."]}